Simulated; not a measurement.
{"formula": "Sr4PtCu3", "space_group": "Pmm2", "property": "electric field gradients and quadrupole couplings", "method": {"name": "r²SCAN", "program": "dft", "known_error": "These runs use's own PAW data, which differ from the ground state's."}, "notes": ["The gradients are for atoms at rest. Vzz is the tensor's principal value of largest size. A coupling is the size of eQVzz/h, for the isotope's tabulated quadrupole moment Q (Stone, IAEA, INDC(NDS)-0833, 2021). A site's number counts its element's sites in the structure's order.", "Spin–orbit coupling is left out, which can move the gradients at and beside Pt. In our tests it moved some heavy elements' by next to nothing, and Bi's in Bi₂Se₃ by over half.", "We haven't compared a gradient at Pt with measurement, so the known error doesn't cover it."], "caution": "Some of these results are doubtful; see the notes after them.", "values": {"sites": {"Sr1": {"Vzz_1e21_V_per_m2": 1.96, "asymmetry": 0.28, "isotope": "87Sr", "quadrupole_coupling_size_MHz": 14.4, "highest_NQR_line_MHz": 2.39}, "Sr2": {"Vzz_1e21_V_per_m2": -1.86, "asymmetry": 0.12, "isotope": "87Sr", "quadrupole_coupling_size_MHz": 13.7, "highest_NQR_line_MHz": 2.28}, "Sr3": {"Vzz_1e21_V_per_m2": -3.63, "asymmetry": 0.25, "isotope": "87Sr", "quadrupole_coupling_size_MHz": 26.8, "highest_NQR_line_MHz": 4.44}, "Sr4": {"Vzz_1e21_V_per_m2": 4.49, "asymmetry": 0.9, "isotope": "87Sr", "quadrupole_coupling_size_MHz": 33.1, "highest_NQR_line_MHz": 5.13}, "Pt": {"Vzz_1e21_V_per_m2": 15.5, "asymmetry": 0.7, "Vzz_axis": "along a"}, "Cu1": {"Vzz_1e21_V_per_m2": 4.77, "asymmetry": 0.77, "isotope": "63Cu", "quadrupole_coupling_size_MHz": 25.4, "highest_NQR_line_MHz": 13.9}, "Cu2": {"Vzz_1e21_V_per_m2": 3.13, "asymmetry": 0.91, "isotope": "63Cu", "quadrupole_coupling_size_MHz": 16.6, "highest_NQR_line_MHz": 9.41}, "Cu3": {"Vzz_1e21_V_per_m2": -3.52, "asymmetry": 0.58, "isotope": "63Cu", "quadrupole_coupling_size_MHz": 18.7, "highest_NQR_line_MHz": 9.88}}}, "structure": {"cell": {"a": 4.402, "b": 4.399, "c": 11.445}, "sites": [["Sr", "1a", 0, 0, 0], ["Sr", "1b", 0, 0.5, 0.2871], ["Sr", "1c", 0.5, 0, 0.5171], ["Sr", "1d", 0.5, 0.5, 0.7883], ["Pt", "1a", 0, 0, 0.7127], ["Cu", "1b", 0, 0.5, 0.5935], ["Cu", "1c", 0.5, 0, 0.1952], ["Cu", "1d", 0.5, 0.5, 0.0955]], "relaxed_in": "r²SCAN", "starting_structure": "a calculated one from the Alexandria database"}, "ground_state": {"method": "r²SCAN", "program": "dft", "energy_above_hull_meV_per_atom": 34, "magnetic_order": "none"}, "notes_on_the_results": {"notes": ["By Löwdin's projections in the DFT code, Pt's d orbitals hold 9.23 electrons, and dxy + dx²−y² − (dxz + dyz)/2 − dz² is −0.02, with z along the axis of Vzz. These counts move charge from anions to cations, so they compare only between sites with like neighbours, and to about 0.03 electron. A positive imbalance makes Vzz more positive, but uneven p orbitals, which aren't counted, often outweigh it.", "The gradient at Pt is what is left of large parts that cancel.", "At Sr1, Sr2, Sr3, Sr4, Cu1, Cu2 and Cu3, a coarser mesh of k-points may change the gradient by up to a quarter, or by 0.04 × 10²¹ V/m² where it is small.", "Where the asymmetry is near 1, Vzz's sign and axis say little."]}, "run_times": {"this_property": ["r²SCAN single point with electric field gradients (8 atoms, 1,690 k-points): 2.1 min on 4 vCPUs (Intel Xeon).", "r²SCAN single point with electric field gradients on a coarser k-mesh as a check (8 atoms, 800 k-points): 2.9 min on 4 vCPUs (Intel Xeon).", "r²SCAN single point (8 atoms, 384 k-points): 78 s on 4 vCPUs (AMD EPYC).", "Together these used 26 vCPU-minutes."]}}